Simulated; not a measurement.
{"formula": "In3AsSe3", "space_group": "Cm", "property": "Seebeck coefficient against doping and temperature", "of": {"carriers": "electrons"}, "method": {"name": "Boltzmann equation at a constant relaxation time, on HSE06's bands with spin–orbit coupling, as our own script fitted them to its levels and r²SCAN's", "program": "The DFT code and BoltzTraP2 26.3.1", "known_error": "In our tests on 16 doped crystals with gaps under 1 eV in r²SCAN, it missed 66 measured coefficients by 20 μV/K in the median, and nine in ten by under 70."}, "notes": ["BoltzTraP2 interpolated the bands from 353 k-points that symmetry leaves distinct, and misses further points near the edges by about 1 meV.", "Each mass is that of one parabolic band with as many electrons and the same conductivity or Seebeck coefficient. Those are of the electrons alone, and count the undoped crystal's own among them.", "The values without an axis are for grains of all orientations side by side. In so low a symmetry the axes are the conductivity's principal ones, which are found anew at each doping and temperature.", "While one sign of carrier conducts, the coefficient depends on how the relaxation time changes with energy, and not on its length. The second set of values has scattering in proportion to the density of states, which in doped crystals missed measurements by more, nearly always falling short, and sometimes had the wrong sign.", "The highest power factor is sought among the dopings of 10¹⁷ to 10²¹ per cm³ that give the coefficient the carriers' own sign, and leave the Fermi level within 0.5 eV of the gap.", "Doping only moves the Fermi level in the static crystal's bands, which is crude at 10²¹ per cm³. Phonon drag and polarons are left out, and whether the crystal can be so doped or so heated isn't calculated."], "caution": "Some of these results are doubtful; see the notes after them.", "structure": {"cell": {"a": 13.842, "b": 4.151, "c": 7.222, "beta": 100.05}, "sites": [["In", "2a", 0, 0, 0], ["In", "2a", 0.2285, 0, 0.7639], ["In", "2a", 0.488, 0, 0.4961], ["As", "2a", 0.4215, 0, 0.8107], ["Se", "2a", 0.1847, 0, 0.0887], ["Se", "2a", 0.6791, 0, 0.5337], ["Se", "2a", 0.9121, 0, 0.2988]], "relaxed_in": "r²SCAN+rVV10", "starting_structure": "a calculated one from the Materials Project"}, "values": {"net_doping_per_cm3": [1e+18, 1e+19, 1e+20, 1e+21], "seebeck_coefficient_microvolt_per_K": {"300 K": [-225, -76, -22, null], "600 K": [-314, -139, -45, null], "900 K": [-366, -188, -68, null]}, "seebeck_coefficient_with_scattering_by_density_of_states_microvolt_per_K": {"300 K": [-177, -41, -3, null], "600 K": [-258, -88, -8, null], "900 K": [-307, -126, -14, null]}, "seebeck_coefficient_by_axis_microvolt_per_K": {"best conducting": {"300 K": [-224, -76, -23, null], "600 K": [-313, -138, -45, null], "900 K": [-361, -187, -69, null]}, "second": {"300 K": [-226, -77, -22, null], "600 K": [-316, -141, -45, null], "900 K": [-371, -189, -68, null]}, "third": {"300 K": [-226, -76, -22, null], "600 K": [-314, -139, -43, null], "900 K": [-369, -187, -65, null]}}, "conductivity_over_relaxation_time_1e18_per_ohm_m_s": {"300 K": [0.23, 2.0, 13, null], "600 K": [0.21, 1.9, 13, null], "900 K": [0.19, 1.8, 13, null]}, "conductivity_over_relaxation_time_by_axis_1e18_per_ohm_m_s": {"best conducting": {"300 K": [0.27, 2.4, 15, null], "600 K": [0.24, 2.2, 15, null], "900 K": [0.23, 2.1, 15, null]}, "second": {"300 K": [0.23, 2.1, 14, null], "600 K": [0.21, 2.0, 14, null], "900 K": [0.2, 1.9, 13, null]}, "third": {"300 K": [0.17, 1.6, 10, null], "600 K": [0.16, 1.5, 9.8, null], "900 K": [0.15, 1.4, 9.5, null]}}, "undoped_seebeck_coefficient_microvolt_per_K": {"600 K": -531, "900 K": -363}, "undoped_seebeck_coefficient_with_scattering_by_density_of_states_microvolt_per_K": {"600 K": -724, "900 K": -472}, "undoped_seebeck_coefficient_by_axis_microvolt_per_K": {"best conducting": {"600 K": -298, "900 K": -195}, "second": {"600 K": -724, "900 K": -502}, "third": {"600 K": -735, "900 K": -505}}, "undoped_conductivity_over_relaxation_time_1e18_per_ohm_m_s": {"600 K": 0.00098, "900 K": 0.03}, "undoped_conductivity_over_relaxation_time_by_axis_1e18_per_ohm_m_s": {"best conducting": {"600 K": 0.0013, "900 K": 0.042}, "second": {"600 K": 0.00091, "900 K": 0.029}, "third": {"600 K": 0.00067, "900 K": 0.021}}, "undoped_carriers_of_each_sign_per_cm3": {"600 K": 4100000000000000.0, "900 K": 1.4e+17}, "fermi_level_above_the_conduction_band_bottom_eV": {"300 K": [0.01, 0.13, 0.48, null], "600 K": [-0.05, 0.11, 0.47, null], "900 K": [-0.14, 0.07, 0.45, null]}, "conductivity_mass_in_electron_masses": {"300 K": [0.13, 0.14, 0.22, null], "600 K": [0.14, 0.15, 0.22, null], "900 K": [0.15, 0.16, 0.23, null]}, "seebeck_mass_in_electron_masses": {"300 K": [0.12, 0.12, 0.16, null], "600 K": [0.12, 0.13, 0.16, null], "900 K": [0.13, 0.13, 0.17, null]}, "highest_power_factor_over_relaxation_time_1e10_W_per_m_K2_s": {"300 K": 1.4, "600 K": 3.7, "900 K": 6.7}, "doping_at_that_power_factor_per_cm3": {"300 K": 3e+18, "600 K": 1e+19, "900 K": 2e+19}, "seebeck_coefficient_at_that_power_factor_microvolt_per_K": {"300 K": -140, "600 K": -137, "900 K": -133}, "gap_of_these_bands_eV": 0.91}, "ground_state": {"method": "r²SCAN+rVV10", "program": "dft", "energy_above_hull_meV_per_atom": 18, "magnetic_order": "none"}, "notes_on_the_results": {"notes": ["The bands are r²SCAN's, corrected by a fit to HSE06's own levels at 50 k-points. Near the edges the fit misses a point that is left out of it by about 3 meV, on average.", "The bands have a gap of 0.91 eV, against a gap of 0.47 eV in r²SCAN with spin–orbit coupling. HSE06 was made self-consistent on a thin k-mesh, which can widen a narrow gap by about 0.05 eV.", "Within 0.3 eV of their bottom, the conduction bands have minima at Γ (one valley).", "The undoped values hang on the gap, and the coefficient above all on the assumption that electrons and holes have the same relaxation time. At 600 K they hold only for a perfect crystal, since a real one's defects can outnumber so few carriers. At 600 K the coefficient can be tens of μV/K off, since the sums count no state over 18 kT from the Fermi level. At 300 K the gap is too wide for the sums to give them.", "A null Seebeck coefficient at one doping is where the Fermi level would lie over 0.5 eV beyond the gap, which wasn't calculated.", "The remaining notes are on the crystal's structure and ground state.", "In r²SCAN+rVV10, a gap as narrow as this crystal's is often half the real one, or less."]}, "run_times": {"this_property": ["r²SCAN single point, 2 runs (7 atoms): 6 s (48 k-points) and 22 s (200 k-points) on 4 vCPUs (Intel Xeon).", "r²SCAN single point with band energies, 2 runs (7 atoms, 120 k-points): 18 s (bands at 16 k-points) and 27 s (bands at 194 k-points) on 4 vCPUs.", "r²SCAN+SOC single point with band energies, 6 runs (7 atoms, 96 k-points): from 19 s (bands at 7 k-points) to 43 s (bands at 89 k-points) on 16 vCPUs (AMD EPYC), summing to 3.1 min.", "Gaussian-process model of a hybrid's correction to the bands, 3 runs: 1 to 2 s each on 4 vCPUs (Intel Xeon), summing to 4 s.", "HSE06+SOC single point with band energies, 2 runs (7 atoms, 16 k-points, light settings): 3.7 min (bands at 24 k-points) and 5.0 min (bands at 19 k-points) on 16 vCPUs (AMD EPYC).", "BoltzTraP2, band interpolation and Boltzmann transport (7 atoms, 12 bands, 353 irreducible k-points): 21 s on 4 vCPUs (Intel Xeon).", "BoltzTraP2, band interpolation and search for valleys (7 atoms, 12 bands, 353 irreducible k-points): 13 s on 4 vCPUs (Intel Xeon).", "Together these used 3.3 vCPU-hours."]}}